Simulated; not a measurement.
{"property": "adsorption energy", "adsorbate": "SiMe3(NHSiMe3)", "adsorbate_name": "hexamethyldisilazane", "adsorbate_formula": "C6H19NSi2", "surface": "bare θ-TaN(0001), ending in Ta", "series": ["Adsorption of trimethylsilyl compounds, Me3SiX, on bare θ-TaN(0001), ending in Ta, changing the group X"], "definition": "The energy of the slab with one adsorbate, less those of the relaxed clean slab and the free adsorbate, so that a negative one means binding. It has no zero-point, thermal or spin–orbit term.", "method": "Plane-wave PAW DFT, with a dipole correction and Gaussian smearing of 0.2 eV, extrapolated to none. r²SCAN+rVV10 relaxed the slabs at a cutoff of 570 eV with a shifted 2×2 mesh, and their energies are single points with a shifted 3×3 mesh. rev-vdW-DF2 and vdW-DF2 each relaxed the lowest structure and its references again, with no search of its own (so a looser form may be lower in it) and with the slab scaled to its own lattice, at 510 eV (570 for vdW-DF2). The free adsorbate is in a box, at Γ with 0.01 eV of smearing, relaxed from a conformer that the learned potential OrbMol chose. The DFT code's cutoffs are the middle of a smooth edge, and its single points have its search for lower electronic states. The slab's runs have no spin.", "slab": "The slab was cut from the bulk crystal, with 7 atomic layers, and Ta outermost on both sides. The lowest 3 are held at the bulk's places. Its cell has 48 Ta and 36 N, and one adsorbate on one side, which is 1.12 per nm².", "search": "The learned potential PET-MAD with D3 and another learned potential proposed poses from 240 starts and 48 further moves. DFT took a few steps in 13 trials, and went on to relax 6. The search was for the whole molecule, and didn't look for its reactions, whose products may lie much lower. Starts were put in contact, so a barrier may lie between the gas and a structure here.", "known_errors": "Against 5 measured energies of small molecules on RuO₂, IrO₂ and TiN, r²SCAN+rVV10 failed our check. It missed them by 0.47 eV on average (41% of their mean), mostly binding too strongly. The other methods' errors in the energies were 31% in rev-vdW-DF2, 17% in vdW-DF2 and 36% in RPBE. None of those adsorbates had Si. Against the RPA on its own structures, on Cu, Ru, Mo and TiN, r²SCAN+rVV10 bound molecules more strongly by 0.42 eV on average (44%, in 38 cases), and atoms and radicals by 0.45 eV (12%, in 17). rev-vdW-DF2 did so by 21% and 13%. In 70 random cases, two searches that were at least as thorough as this one differed by over 0.05 eV in five (by up to 1.2 eV, or about 50%), and in a sixth only one of them found a minimum with the molecule whole. So a lower structure is missed in a few per cent or more. In 25 cases, 1.3 to 2 times the area moved the energy by 0.02 eV on average (1%), and 0.19 at most. On ten metallic faces two more held layers moved CO's and O's energies by 0.06 eV on average (2%), and by 0.13 at most.", "notes": ["θ-TaN has the structure of WC, and isn't the usual hexagonal phase, ε. Barrier films are mostly cubic or amorphous.", "The energies here count from a higher, metastable form."], "adsorption_energy_eV": {"r²SCAN+rVV10": -1.01, "rev-vdW-DF2": -0.68, "vdW-DF2": -0.55}, "agreement": "The 3 functionals agree on the sign. They span 0.46 eV, or 46% of r²SCAN+rVV10's value.", "lower_product_from_another_start": {"about": "So in r²SCAN+rVV10 the whole adsorbate is at best metastable. The barrier to this wasn't calculated and may be high, and other products may lie lower.", "binding": "It is split into C5H16NSi2 (bonded to the surface's Ta), CH2 (bonded to the surface's Ta) and H (bonded to the surface's Ta). Within the adsorbate 1 Si–C and 1 C–H bonds opened.", "energy_from_the_same_zero_eV": {"r²SCAN+rVV10": -4.94, "rev-vdW-DF2": -4.31, "vdW-DF2": -2.85}}, "log10_of_the_desorption_rate_per_s": {"about": "Only an estimate, which takes the binding energy for the barrier. Its prefactor of 1e16 per second is assumed, and could be off by two or three powers of ten. Each 0.1 eV of error in the energy is about another, and r²SCAN+rVV10 mostly binds too strongly, so the true rate is probably higher, and may lie outside the range. A reaction may come first.", "150 °C": {"r²SCAN+rVV10": 4, "range_over_the_functionals": [4, 9]}, "300 °C": {"r²SCAN+rVV10": 7, "range_over_the_functionals": [7, 11]}}, "in_r²SCAN+rVV10": {"geometry": {"about": "A bond here is a distance within 0.4 Å of the sum of two covalent radii, or 0.3 Å with H.", "binding": "Its N is bonded to 1 Ta of the surface; 3 of its C are each bonded to 1 Ta of the surface; 4 of its H are each bonded to 1 Ta of the surface.", "bonds_to_the_surface": {"adsorbate N (which had bonds to 1 H and 2 Si) to surface Ta (which had 3 N among its neighbours)": {"ang": [2.53], "bond_index_ICOBI": [0.33]}, "adsorbate C (which had bonds to 3 H and 1 Si) to surface Ta (which had 3 N among its neighbours)": {"ang": [2.65, 2.69, 2.71], "bond_index_ICOBI": [0.15, 0.15, 0.14]}, "adsorbate H (which had bonds to 1 C) to surface Ta (which had 3 N among its neighbours)": {"ang": [2.21, 2.25, 2.26, 2.28], "bond_index_ICOBI": [0.08, 0.07, 0.07, 0.07]}}, "height_of_its_lowest_N_over_the_outermost_Ta_ang": 2.66, "its_most_changed_bonds_free_and_adsorbed_ang": {"Si–N": [[1.732, 1.791], [1.732, 1.787]], "C–H": [[1.093, 1.129], [1.092, 1.123], [1.093, 1.119], [1.092, 1.116]], "Si–C": [[1.869, 1.851], [1.869, 1.851], [1.872, 1.856], [1.871, 1.878]]}, "angles_free_and_adsorbed_deg": {"at its bonded N": [[114.5, 114.5, 131.0], [108.3, 110.0, 113.4]]}, "largest_move_in_the_slab_but_for_H_ang": {"Ta": 0.13}, "shortest_distance_to_its_periodic_images_ang": 3.36}, "parts_of_the_energy_eV": {"straining_the_slab": 0.27, "straining_the_adsorbate": 0.6, "between_its_periodic_images_without_the_slab": -0.04, "joining_the_two_in_those_shapes": -1.84}, "rVV10's_term_within_the_whole_eV": -0.92, "bader_charges_e": {"net_on_the_adsorbate's_atoms": -0.39, "at_its_closest_bonds_before_and_after": {"adsorbate N (which had bonds to 1 H and 2 Si)": [-1.99, -1.98], "adsorbate C (which had bonds to 3 H and 1 Si)": [-0.73, -0.92], "adsorbate H (which had bonds to 1 C)": [-0.01, -0.01], "surface Ta (which had 3 N among its neighbours)": [0.79, 0.91]}}, "dipole_of_the_free_adsorbate_debye": 0.47, "work_function_clean_and_covered_eV": [5.23, 3.25], "d_band_centre_of_the_clean_site_from_the_fermi_level_eV": {"Ta": 1.42}, "other_relaxed_structures": [{"binding": "Its N is bonded to 1 Ta of the surface; 4 of its H are each bonded to 1 Ta of the surface; 2 of its C are each bonded to 1 Ta of the surface.", "closest_bonds": ["adsorbate N (which had bonds to 1 H and 2 Si) to surface Ta (which had 3 N among its neighbours), 2.50 Å", "adsorbate H (which had bonds to 1 C) to surface Ta (which had 3 N among its neighbours), 2.14 Å"], "energy_from_the_same_zero_eV": -1.0}, {"binding": "Its N is bonded to 1 Ta of the surface; 2 of its C are each bonded to 1 Ta of the surface; 4 of its H are each bonded to 1 Ta of the surface.", "closest_bonds": ["adsorbate N (which had bonds to 1 H and 2 Si) to surface Ta (which had 3 N among its neighbours), 2.57 Å", "adsorbate C (which had bonds to 3 H and 1 Si) to surface Ta (which had 3 N among its neighbours), 2.62 Å"], "energy_from_the_same_zero_eV": -0.97}], "structure": {"about": "In Å, from the slab's nearest atom, with z along the outward normal.", "cell_ang": [[10.15, 0.0, 0.0], [-5.075, 8.79, 0.0], [0.0, 0.0, 33.0]], "adsorbate": ["Si -1.68 0.06 3.28", "C -2.58 -1.46 2.72", "H -3.46 -1.21 2.07", "H -1.90 -2.14 2.16", "H -3.03 -2.09 3.50", "C 0.06 0.09 2.65", "H 0.26 0.96 1.97", "H 0.32 -0.86 2.14", "H 0.84 0.21 3.41", "C -1.55 0.05 5.15", "H -2.49 0.01 5.69", "H -0.98 0.91 5.52", "H -0.98 -0.85 5.42", "C -5.09 3.11 2.68", "Si -3.98 1.94 3.59", "C -4.98 0.43 4.02", "C -3.40 2.89 5.10", "N -2.56 1.47 2.62", "H -4.51 3.79 2.01", "H -5.67 3.78 3.32", "H -5.86 2.54 2.10", "H -5.37 -0.05 3.11", "H -4.47 -0.32 4.61", "H -5.86 0.76 4.59", "H -4.27 3.28 5.64", "H -2.81 3.76 4.78", "H -2.80 2.32 5.80", "H -1.93 2.27 2.55"], "nearest_atoms_of_the_slab": ["Ta 0.00 0.00 0.00", "Ta -2.59 -1.50 0.00", "Ta -5.15 2.96 0.00", "Ta -2.59 1.47 0.08", "Ta -0.02 2.96 -0.07", "Ta -2.56 4.43 -0.07", "Ta -5.15 -0.01 -0.07", "Ta -5.09 5.86 -0.09", "Ta -7.65 1.49 -0.08", "Ta 2.51 -1.47 -0.07", "Ta -5.14 -2.94 -0.06", "Ta -2.59 -4.40 -0.08", "N 0.80 1.47 -1.52", "N -4.28 4.40 -1.53", "N -4.27 -1.46 -1.51", "N 0.80 -1.46 -1.52", "N -1.74 -2.92 -1.52", "N -6.81 2.93 -1.53"]}}, "as_the_other_functionals_relaxed_it": {"rev-vdW-DF2": {"lattice_longer_by_percent": 0.3, "binding": "Its N is bonded to 1 Ta of the surface; 3 of its H are each bonded to 1 Ta of the surface; 3 of its C are each bonded to 1 Ta of the surface.", "bond_from_its_N_to_Ta_ang": 2.55}, "vdW-DF2": {"lattice_longer_by_percent": 2.7, "binding": "No atom of it is within bonding distance of the surface, and it has no ordinary hydrogen bond.", "distance_from_its_H_to_Ta_ang": 3.07}}, "orbital_levels_from_the_vacuum_eV": {"about": "An empty level within 1.2 eV of the vacuum is left out.", "r²SCAN+rVV10": {"free_adsorbate": {"highest_filled": -5.75}}}, "runs_below": "They are those on the slab with its adsorbate, and any that ran out of memory. The references' had like inputs, and are left out with their warnings. The first steps were stopped after six on purpose, which the DFT code can call a failure.", "run_times": ["run in the DFT code that needed more memory, 4 runs: 43 to 1,140 s each on 8 vCPUs (AMD EPYC).", "relaxations with a learned potential, and not DFT (112 atoms): 16 s on one shared H100.", "search for poses with the learned potential PET-MAD-S 1.6.0 and D3 (112 atoms): 1,293 s on 16 vCPUs (AMD EPYC).", "r²SCAN+rVV10 first steps from several poses in the DFT code, 4 runs (112 atoms): 891 to 3,244 s each on 8 vCPUs (Intel Xeon).", "r²SCAN+rVV10 relaxation, 6 runs (112 atoms): 495 to 2,732 s each on 8 vCPUs (AMD EPYC, Intel Xeon).", "r²SCAN+rVV10 single point, 2 runs (112 atoms): 728 to 2,128 s each on 16 vCPUs (AMD EPYC, Intel Xeon).", "r²SCAN+rVV10 single point, 3 runs (112 atoms): 892 to 3,354 s each on 8 vCPUs (AMD EPYC, Intel Xeon).", "rev-vdW-DF2 relaxation, 2 runs (112 atoms): 481 to 1,237 s each on 8 vCPUs (AMD EPYC).", "rev-vdW-DF2 single point, 2 runs (112 atoms): 187 to 189 s each on 8 vCPUs (AMD EPYC).", "vdW-DF2 relaxation, 2 runs (112 atoms): 1,466 to 1,481 s each on 8 vCPUs (AMD EPYC).", "vdW-DF2 single point, 2 runs (112 atoms): 300 s each on 8 vCPUs (AMD EPYC, Intel Xeon)."]}